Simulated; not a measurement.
{"formula": "Pa7Te", "space_group": "Fm-3m", "property": "relaxed structure and formation energy", "method": {"name": "r²SCAN", "program": "dft", "known_error": "On compounds of Pa to Cm in our tests, with or without rVV10, it missed over 50 measured formation enthalpies by 0.07 to 0.08 eV per atom and 147 volumes by 2.2% on average. Its competing phases and elements may have used any of our builds. Put on one zero, their energies agreed within 0.13 meV per atom in nine of ten, but about one magnetic run in fifty ended in another state."}, "notes": ["A learned potential took the relaxation's first steps, and DFT finished it. No distortion of lower symmetry was looked for, except any that an order of spins or orbitals brings, so the crystal may be unstable against one.", "The values with spin–orbit coupling rest on a further run, with no atom moved. All the others leave it out. With Pa to Cm we haven't tested the coupling's effect on the formation energy against measurement, and it can differ much between functionals and between programs.", "The hull is built from a list of measured and predicted phases of these elements, in the same method. Most of those were relaxed by a learned potential and then loosely by DFT, which in a few left the potential's cell as it was.", "In our tests the cohesive energies of Th to Cm missed by up to 1 eV per atom.", "The states at the Fermi level are averaged over about 0.1 eV.", "A label such as Pa1 counts that element's sites, in the structure's order.", "Our list of phases has no other structure of this formula, so none was compared.", "Few compounds of Pa have been made, so a missing competing phase is likelier than usual.", "Protactinium has no stable isotope, so this crystal is radioactive.", "DFT can miss strong correlation in the 5f bands of protactinium, so the real states at the Fermi level may be quite different."], "structure": {"cell": {"a": 9.209}, "sites": [["Pa", "4a", 0, 0, 0], ["Pa", "24d", 0, 0.25, 0.25], ["Te", "4b", 0.5, 0.5, 0.5]], "relaxed_in": "r²SCAN", "before_relaxation": {"source": "a calculated one from the Alexandria database", "space_group": "Fm-3m", "cell": {"a": 9.224}, "sites": [["Pa", "4a", 0, 0, 0], ["Pa", "24d", 0, 0.25, 0.25], ["Te", "4b", 0.5, 0.5, 0.5]]}}, "values": {"formation_energy_eV_per_atom": -0.237, "energy_above_hull_meV_per_atom": 0, "cohesive_energy_eV_per_atom": 6.1, "band_gap_eV": 0.0, "states_at_fermi_level_per_eV_per_atom": 1.48, "unenhanced_sommerfeld_coefficient_mJ_per_K2_per_mol_of_atoms": 3.49, "density_g_per_cm3": 14.84, "volume_Å3_per_atom": 24.4, "magnetic_order": "none", "formation_energy_with_spin_orbit_eV_per_atom": -0.232, "band_gap_with_spin_orbit_eV": 0.0, "states_at_fermi_level_with_spin_orbit_per_eV_per_atom": 1.4, "dimensions_of_bonding": 3, "is_polar": false, "nearest_neighbours_Å": {"Pa–Pa": 3.26, "Pa–Te": 3.26}, "neighbours": {"Pa1": "12 Pa at 3.26 Å [cuboctahedron]", "Pa2": "10 Pa at 3.26 Å and 2 Te at 3.26 Å", "Te": "12 Pa at 3.26 Å [TePa₁₂ cuboctahedron]"}, "lowest_mixture_of_other_formulas": [{"formula": "Pa", "share_of_atoms": 0.792}, {"formula": "Pa2Te3", "space_group": "Pnma", "share_of_atoms": 0.208, "formation_energy_eV_per_atom": -1.015, "structure_is_by_analogy": true}], "energy_above_that_mixture_meV_per_atom": -26}, "notes_on_the_results": {"notes": ["The formation energy is relative to tetragonal Pa and trigonal Te.", "The relaxed crystal is itself among the listed phases, one from Alexandria.", "No lower state came from starting with parallel or opposed spins."]}, "run_times": {"relaxation_and_ground_state": ["The learned potential PET-MAD, first guess at the structure, which DFT may not use (8 atoms): 12 s on 4 vCPUs (AMD EPYC).", "r²SCAN single point, 11 runs: from 6 s (8 atoms, 6×6×6 k-mesh, light settings) to 80 s (16 atoms, 108 k-points, spin-polarised, light settings) on 4 vCPUs (Intel Xeon), summing to 4.6 min.", "r²SCAN relaxation (8 atoms, 6×6×6 k-mesh, 5 steps): 12 s on 4 vCPUs (Intel Xeon).", "r²SCAN single point with band energies (8 atoms, 6×6×6 k-mesh, bands at 51 k-points): 22 s on 4 vCPUs (Intel Xeon).", "r²SCAN single point with density of states (8 atoms, 5×5×5 k-mesh, 10×10×10 k-mesh for the density of states): 18 s on 4 vCPUs (Intel Xeon).", "r²SCAN+SOC single point with density of states (8 atoms, 5×5×5 k-mesh, 10×10×10 k-mesh for the density of states): 27 s on 16 vCPUs (Intel Xeon).", "Together these used 30 vCPU-minutes."]}}